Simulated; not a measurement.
{"formula": "V3BO6", "space_group": "Pnma", "property": "electric field gradients and quadrupole couplings", "method": {"name": "r²SCAN+U (U = 1 eV on V)", "program": "dft", "known_error": "In our tests on 74 crystals, none a known magnet or with a U, 83 quadrupole couplings lay typically 10% from the measured ones, but small ones can be far off, and in four salts with nearly degenerate d orbitals Fe's Mössbauer splittings were mostly 1.6 to 3 times too large."}, "notes": ["The gradients are for atoms at rest. Vzz is the tensor's principal value of largest size. A coupling is the size of eQVzz/h, for the isotope's tabulated quadrupole moment Q (Stone, IAEA, INDC(NDS)-0833, 2021). A site's number counts its element's sites in the structure's order.", "The gradients are those of the magnetic state, whose order, uneven filling of the orbitals or slight distortion can give a site a gradient or an asymmetry that the structure's symmetry forbids. Where it makes a site's atoms differ, the largest is given. An NQR line leaves out the hyperfine field of that order, which would split it.", "The remaining notes are on the crystal's structure and ground state.", "In our tests on oxides, the gap in r²SCAN with a U missed measured ones by 0.5 eV on average, and was about as often too wide as too narrow.", "r²SCAN+U can choose the wrong magnetic order, or give one to a crystal that really has none."], "caution": "The crystal's structure or ground state is in some doubt; see the notes after the results.", "values": {"sites": {"V1": {"Vzz_1e21_V_per_m2": -5.17, "asymmetry": 0.24, "isotope": "51V", "quadrupole_coupling_size_MHz": 6.5, "highest_NQR_line_MHz": 1.38}, "V2": {"Vzz_1e21_V_per_m2": -8.23, "asymmetry": 0.48, "isotope": "51V", "quadrupole_coupling_size_MHz": 10.4, "highest_NQR_line_MHz": 2.17}, "B": {"Vzz_1e21_V_per_m2": -0.57, "asymmetry": 0.42, "Vzz_axis": "towards a neighbouring O", "isotope": "11B", "quadrupole_coupling_size_MHz": 0.561, "highest_NQR_line_MHz": 0.288}, "O1": {"Vzz_1e21_V_per_m2": 5.49, "asymmetry": 0.08, "isotope": "17O", "quadrupole_coupling_size_MHz": 3.4, "highest_NQR_line_MHz": 1.02}, "O2": {"Vzz_1e21_V_per_m2": 4.26, "asymmetry": 0.41, "isotope": "17O", "quadrupole_coupling_size_MHz": 2.64, "highest_NQR_line_MHz": 0.768}, "O3": {"Vzz_1e21_V_per_m2": -2.07, "asymmetry": 0.69, "isotope": "17O", "quadrupole_coupling_size_MHz": 1.28, "highest_NQR_line_MHz": 0.357}, "O4": {"Vzz_1e21_V_per_m2": 4.66, "asymmetry": 0.39, "isotope": "17O", "quadrupole_coupling_size_MHz": 2.88, "highest_NQR_line_MHz": 0.841}}}, "structure": {"cell": {"a": 10.179, "b": 8.575, "c": 4.427}, "sites": [["V", "4c", 0.0913, 0.25, 0.0347], ["V", "8d", 0.1295, 0.5693, 0.526], ["B", "4c", 0.2786, 0.25, 0.5952], ["O", "4c", 0.2752, 0.25, 0.273], ["O", "4c", 0.4128, 0.25, 0.7316], ["O", "8d", 0.0311, 0.0828, 0.2696], ["O", "8d", 0.2126, 0.1104, 0.7384]], "relaxed_in": "r²SCAN+U (U = 1 eV on V)", "starting_structure": "a calculated one from the Materials Project"}, "ground_state": {"method": "r²SCAN+U", "program": "dft", "energy_above_hull_meV_per_atom": 0, "magnetic_order": "ferromagnetic"}, "notes_on_the_results": {"notes": ["By Löwdin's projections, B's p orbital along the axis of Vzz holds 0.63 electrons, and the two across it 0.59 each on average. These counts move charge from anions to cations, so they compare only between sites with like neighbours, and to about 0.03 electron. In our tests an imbalance of under 0.2 electron followed the gradient poorly.", "The remaining notes are on the crystal's structure and ground state.", "The gap depends on the magnetic order: on the k-points of the final runs in r²SCAN+U, an order with opposed spins at +2.4 meV per V has a gap about 0.4 eV wider than the given order's.", "The electrons with a U may settle in several states, and this is the lowest that a search found in this cell."]}, "run_times": {"this_property": ["r²SCAN+U single point with electric field gradients (40 atoms, 108 k-points, spin-polarised): 58 s on 16 vCPUs (AMD EPYC).", "r²SCAN+U single point (40 atoms, 108 k-points, spin-polarised): 80 s on 16 vCPUs (AMD EPYC).", "Together these used 37 vCPU-minutes."]}}